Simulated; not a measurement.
{"formula": "Na4Sc3VSe8", "space_group": "R-3m", "property": "band gap", "method": {"name": "HSE06, without phonons or spin–orbit coupling", "program": "dft", "known_error": "In our tests on 44 magnetic insulators of 3d metals, HSE06 missed the measured gap, mostly an edge of absorption, by 0.7 eV on average, and was usually too wide."}, "notes": ["HSE06 can open a false gap in a magnetic chalcogenide, pnictide or intermetallic compound of V, Cr, Fe, Co or Ni that is really a metal, or make a real gap far too wide: in one of our tests three times the measured one.", "The remaining notes are on the crystal's structure and ground state.", "r²SCAN can choose the wrong magnetic order, or give one to a crystal that really has none."], "values": {"band_gap_eV": 1.51, "gap_type": null, "least_direct_gap_eV": null}, "structure": {"cell": {"a": 7.768, "c": 20.652}, "sites": [["Na", "3a", 0, 0, 0], ["Na", "9e", 0.5, 0, 0], ["Sc", "9d", 0.5, 0, 0.5], ["V", "3b", 0, 0, 0.5], ["Se", "6c", 0, 0, 0.2403], ["Se", "18h", 0.1622, 0.8378, 0.5719]], "relaxed_in": "r²SCAN", "starting_structure": "a calculated one from the Alexandria database"}, "ground_state": {"method": "r²SCAN", "program": "dft", "energy_above_hull_meV_per_atom": 11, "band_gap_eV": 0.61, "magnetic_order": "antiferromagnetic"}, "notes_on_the_results": {"notes": ["Whether the gap is direct is left open, since the calculated cell, of 32 atoms, is nearly 8 copies of a smaller one, whose bands it folds together."]}, "run_times": {"this_property": ["HSE06 single point with band energies (32 atoms, 12 k-points, bands at 6 k-points, spin-polarised): 4.3 min on 32 vCPUs (Intel Xeon)."]}}